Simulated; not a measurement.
{"formula": "C13H10CrO5", "space_group": "P-1", "property": "orbital make-up of the electronic states", "method": {"name": "r²SCAN+rVV10, with Löwdin's projections of the states", "program": "our DFT code", "known_error": "In our tests on 61 crystals, our DFT code and VASP agreed within 0.05 eV on a centre and 1 point on a share nine times in ten, but another choice of orbitals often changes a share by 10 to 60% of itself, and typically moves a centre by 0.1 eV, or by 0.3 for an early metal's d and 0.7 for a metal's p."}, "notes": ["Our DFT code projects the states on free atoms' orbitals, made orthogonal by Löwdin's method, and our own script averages over energy, so counts and shares are approximate.", "A shell's centre is the mean energy of the middle 80% of its filled states, over all its element's atoms, and its marks are the means around their 10% and 90% points. Its count includes its share of the bonds, so a formally empty shell has one too.", "Energies are from the valence-band top, and states are counted down to −12 eV. A shell may have gaps between its marks, so its centre is a mean and needn't be a level. Weight in a distant band can pull a mark far out, and the centre too.", "The shares of the highest filled and the lowest empty state are means over any states that are degenerate with them. Those within 0.3 eV can differ, since a flatter band nearby can outweigh that state.", "The rest of the states lies in shells that aren't named, such as most elements' outer s, or in no orbital, as between the atoms. Most metals' empty p shells aren't projected on, so their neighbours' counts and shares take in part of that weight.", "The remaining notes are on the crystal's structure and ground state.", "In a crystal of molecules, the gap in r²SCAN+rVV10 was typically 35 to 45% narrower than by G₀W₀ in our tests."], "caution": "Some of these results are doubtful; see the notes after them.", "structure": {"cell": {"a": 6.779, "b": 8.75, "c": 10.424, "alpha": 98.35, "beta": 102.56, "gamma": 103.2}, "sites": [["Cr", "2i", 0.2133, 0.3854, 0.2408], ["H", "2i", 0.0028, 0.1843, 0.5972], ["H", "2i", 0.0359, 0.262, 0.945], ["H", "2i", 0.0957, 0.9453, 0.6508], ["H", "2i", 0.2086, 0.8498, 0.3151], ["H", "2i", 0.3519, 0.7484, 0.569], ["H", "2i", 0.3723, 0.67, 0.7712], ["H", "2i", 0.4461, 0.9181, 0.0716], ["H", "2i", 0.422, 0.3719, 0.013], ["H", "2i", 0.4251, 0.1549, 0.4809], ["H", "2i", 0.5371, 0.0425, 0.377], ["C", "2i", 0.0025, 0.5249, 0.8052], ["C", "2i", 0.0226, 0.1525, 0.1176], ["C", "2i", 0.0346, 0.0217, 0.3192], ["C", "2i", 0.0849, 0.8902, 0.3486], ["C", "2i", 0.1271, 0.2406, 0.0356], ["C", "2i", 0.1398, 0.1206, 0.2376], ["C", "2i", 0.2026, 0.4217, 0.4158], ["C", "2i", 0.2096, 0.9062, 0.928], ["C", "2i", 0.3443, 0.3018, 0.0741], ["C", "2i", 0.3639, 0.184, 0.2754], ["C", "2i", 0.3958, 0.5843, 0.2672], ["C", "2i", 0.4606, 0.2757, 0.1949], ["C", "2i", 0.5006, 0.1574, 0.399], ["O", "2i", 0.1417, 0.4701, 0.8368], ["O", "2i", 0.1959, 0.4403, 0.5269], ["O", "2i", 0.2903, 0.863, 0.0391], ["O", "2i", 0.3159, 0.9897, 0.869], ["O", "2i", 0.5071, 0.7099, 0.2783]], "relaxed_in": "r²SCAN+rVV10", "starting_structure": "a measured one from the Crystallography Open Database"}, "values": {"filled_shells": {"Cr 3d": {"electrons_per_atom": 5.2, "centre_eV": -1.38, "lower_mark_eV": -5.8, "upper_mark_eV": -0.1}, "H 1s": {"electrons_per_atom": 0.6, "centre_eV": -6.13, "lower_mark_eV": -10.1, "upper_mark_eV": -3.6}, "C 2p": {"electrons_per_atom": 2.6, "centre_eV": -5.5, "lower_mark_eV": -9.0, "upper_mark_eV": -2.1}, "O 2p": {"electrons_per_atom": 4.5, "centre_eV": -5.64, "lower_mark_eV": -8.8, "upper_mark_eV": -2.2}}, "shares_within_0.3_eV_of_the_valence_band_top_percent": {"Cr 3d": 58, "C 2p": 21, "O 2p": 19, "H 1s": 1, "the rest": 2}, "shares_within_0.3_eV_of_the_conduction_band_bottom_percent": {"C 2p": 68, "O 2p": 18, "Cr 3d": 8, "H 1s": 1, "the rest": 5}, "shares_of_the_highest_filled_state_percent": {"Cr 3d": 56, "C 2p": 24, "O 2p": 18, "H 1s": 1, "the rest": 1}, "shares_of_the_lowest_empty_state_percent": {"C 2p": 67, "O 2p": 17, "Cr 3d": 11, "H 1s": 1, "the rest": 5}}, "ground_state": {"method": "r²SCAN+rVV10", "program": "our DFT code", "energy_above_hull_meV_per_atom": 311, "magnetic_order": "none"}, "notes_on_the_results": {"notes": ["What a shell has below the lowest energy that is counted, as in the 2s bands of N, O and F, is left out, so its count can be short. That limit may run through a band here, so the marks and centres of H 1s may depend on it.", "The remaining notes are on the crystal's structure and ground state.", "Its volume ends 9% smaller than in the measured structure from which it began. The calculation leaves out thermal and zero-point expansion."]}, "run_times": {"this_property": ["Our DFT code, r²SCAN+rVV10 single point with density of states (58 atoms, 36 k-points, 378-point k-mesh for the density of states): 3.0 min on 16 vCPUs (Intel Xeon)."]}}